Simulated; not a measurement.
{"formula": "Nb2Ni", "space_group": "I4/mcm", "property": "phonon-limited electrical resistivity", "method": {"name": "Harmonic phonons and their coupling to the electrons by linear response in r²SCAN, without spin–orbit coupling, and then the Boltzmann equation, whose result our own script scales to the converged plasma energy", "program": "dft", "known_error": "In our tests it gave 0.35 to 1.6 times the measured resistivities of 37 compounds, and typically 0.85 times."}, "notes": ["Its metals are perfectly ordered here, and a real alloy of them may not be. The resistivity is the ordered model's. Scattering by disorder is left out, and can far outweigh the phonons', so the disordered alloy's may be many times higher.", "The mesh of phonons stands for a supercell 15 Å wide. The electrons' smearing of 0.4 eV, with which the phonons were calculated, can hide a weak charge-density wave. For the sums over the Fermi surface, the phonons and their coupling were interpolated onto a much denser mesh.", "The resistivity that is given without an axis is the inverse of the conductivity's mean over directions, the mean free path is a mean too, and the plasma energy a root mean square.", "Spin fluctuations are left out, and if they are strong here they would add to the resistivity.", "In our tests on 20 superconductors, λ in r²SCAN was typically 1.5 times the value inferred from experiment."], "caution": "Some of these results are doubtful; see the notes after them.", "values": {"resistivity_300K_microohm_cm": 58, "resistivity_by_axis_300K_microohm_cm": {"a": 67, "c": 46}, "resistivity_rise_300K_percent_per_K": 0.36, "resistivity_77K_microohm_cm": 8.7, "resistivity_of_8nm_wire_along_best_of_three_axes_300K_microohm_cm": 53, "current_weighted_mean_free_path_300K_nm": 1.8, "drude_lifetime_300K_fs": 5.5, "electronic_thermal_conductivity_by_wiedemann_franz_300K_W_per_m_K": 13, "plasma_energy_eV": 3.9, "plasma_energy_by_axis_eV": {"a": 3.7, "c": 4.3}, "root_mean_square_fermi_speed_1e6_m_per_s": 0.28, "states_of_both_spins_at_fermi_level_per_eV_per_atom": 1.17, "electron_phonon_coupling_lambda": 0.76, "transport_electron_phonon_coupling": 0.76, "phonon_energy_below_which_half_of_the_transport_coupling_lies_meV": 18, "phonon_energy_below_which_half_of_the_resistivity_at_77K_lies_meV": 16}, "structure": {"cell": {"a": 6.205, "c": 4.854}, "sites": [["Nb", "8h", 0.1581, 0.6581, 0], ["Ni", "4a", 0, 0, 0.25]], "relaxed_in": "r²SCAN", "starting_structure": "a guess, made by putting other elements into another crystal's structure, and relaxing or resizing it with learned potentials"}, "ground_state": {"method": "r²SCAN", "program": "dft", "energy_above_hull_meV_per_atom": 0, "magnetic_order": "none"}, "notes_on_the_results": {"notes": ["In μΩ cm, the resistivity is 1207 times the transport coupling, λ_tr, over the square of the plasma energy in eV, times 0.95 for how fully 300 K excites the phonons, and times 1.02 for the rest: the current favours the states that scatter least, and the bands change within kT of the Fermi level. The rise with temperature and the value at 77 K are by Ziman's formula, which at 77 K lay 10 to 80% above the full Boltzmann equation in our tests.", "The mean free path is so short that a real crystal's resistivity would begin to saturate, below the value given. The wire is a square one along c, the best of three directions at right angles, whose walls scatter every electron diffusely. Wires in other directions may differ: in our two tests on cubic metals, they gave up to 7% more in NiAl, and about twice as much in ReO₃.", "The mean free path isn't scaled to the converged plasma energy, and its convergence with the mesh for the Fermi surface wasn't checked. With an eighth of the points on the mesh for the Fermi surface, the resistivity comes out within 1%, and the wire's differs by 1%. The full mesh's density of states is within 3% of the converged one. The phonons' own mesh wasn't refined. The phonons were calculated directly at none of the wavevectors that would double the primitive cell, so an instability there could be missed.", "The remaining notes are on the crystal's structure and ground state.", "Learned potentials relaxed some other structures of this formula and put them higher, and DFT didn't calculate them, so one may still be lower."]}, "run_times": {"this_property": ["r²SCAN single point, 2 runs (6 atoms): 3 s (96 k-points) and 7 s (10×10×10 k-mesh) on 4 vCPUs (AMD EPYC).", "r²SCAN relaxation (6 atoms, 8×8×8 k-mesh, 2 steps): 5 s on 4 vCPUs (AMD EPYC).", "r²SCAN DFPT electron–phonon coupling with its ground state, Boltzmann resistivity and Eliashberg equations (6 atoms, 6×6×6 k-mesh, 3×3×3 q-mesh, 18×18×18 fine k- and q-mesh): 20 min on 60 vCPUs (AMD EPYC).", "Together these used 20 vCPU-hours."]}}